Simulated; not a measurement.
{"formula": "La2CoGeO6", "space_group": "P2_1/c", "property": "electronic permittivity and Born charges", "method": {"name": "HSE06 perturbation theory, with the ions held, on the structure from r²SCAN+U (U = 2.3 eV on Co), in its magnetic order and averaged over that order's domains", "program": "dft", "known_error": "In our tests of HSE06 on 15 magnetic insulators, beside four in which it gave no value or didn't finish, the electronic permittivity was typically 6% from the measured one, and no crystal's mean error was much over 10%, except in two compounds of Eu, whose values were 20 and 51% too high."}, "notes": ["The indices and the reflectance, at normal incidence, hold well below the gap and above the vibrations, and the polarisability is by Clausius and Mossotti's relation. A single permittivity is a mean over directions, and the single index and the reflectance follow from the mean electronic permittivity. The principal indices are listed lowest first, and the birefringence is their spread.", "Tensors have x along a and y in the plane of a and b, and a Born tensor is that of the atom at its site's listed position, with a row for each direction of the field. An element's sites are numbered in the structure's order.", "The structure's stability wasn't tested in HSE06.", "The remaining notes are on the crystal's structure and ground state.", "In our tests on oxides, the gap in r²SCAN with a U missed measured ones by 0.5 eV on average, and was about as often too wide as too narrow.", "r²SCAN+U can choose the wrong magnetic order, or give one to a crystal that really has none."], "values": {"electronic_permittivity": 4.43, "refractive_index": 2.1, "principal_refractive_indices": [2.092, 2.1, 2.119], "birefringence": 0.027, "reflectance_below_the_gap": 0.127, "electronic_polarisability_Å3_per_formula_unit": 15.3, "electronic_permittivity_tensor": [[4.49, 0, 0], [0, 4.41, 0], [0, 0, 4.38]], "born_charges_e": [{"site": "La", "mean": 4.26, "tensor": [[4.45, -0.21, -0.03], [-0.09, 4.22, -0.02], [0.03, 0, 4.11]]}, {"site": "Co", "mean": 2.21, "tensor": [[2.2, -0.03, 0.02], [-0.05, 2.22, -0.03], [0.03, -0.08, 2.22]]}, {"site": "Ge", "mean": 4.14, "tensor": [[4.13, -0.04, 0.05], [-0.13, 4.11, -0.1], [-0.15, -0.01, 4.17]]}, {"site": "O1", "mean": -2.48, "tensor": [[-2.49, -0.19, -0.14], [-0.16, -2.2, 0.05], [-0.15, 0.02, -2.73]]}, {"site": "O2", "mean": -2.48, "tensor": [[-2.64, 0.18, 0.03], [0.19, -2.52, 0.01], [0.07, 0.04, -2.27]]}, {"site": "O3", "mean": -2.48, "tensor": [[-2.48, -0.19, 0.11], [-0.22, -2.67, 0.16], [0.11, 0.18, -2.3]]}]}, "structure": {"cell": {"a": 5.538, "b": 5.543, "c": 9.548, "beta": 125.14}, "sites": [["La", "4e", 0.2569, 0.0307, 0.7504], ["Co", "2a", 0, 0, 0], ["Ge", "2d", 0.5, 0, 0.5], ["O", "4e", 0.1887, 0.0123, 0.2625], ["O", "4e", 0.2722, 0.7087, 0.0386], ["O", "4e", 0.3344, 0.2307, 0.0404]], "relaxed_in": "r²SCAN+U (U = 2.3 eV on Co)", "starting_structure": "a calculated one from the Alexandria database"}, "ground_state": {"method": "r²SCAN+U", "program": "dft", "energy_above_hull_meV_per_atom": 0, "magnetic_order": "antiferromagnetic"}, "run_times": {"this_property": ["HSE06 single point (40 atoms, 8 k-points, spin-polarised): 9.2 min on 16 vCPUs (AMD EPYC).", "HSE06 DFPT permittivity and Born charges with their ground state (40 atoms, 8 k-points, further k-points of its own for the field's response, spin-polarised): 20 min on 32 vCPUs (Intel Xeon).", "Together these used 13 vCPU-hours."]}}